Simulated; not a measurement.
{"material": "amorphous HfSiO₄ on 4H-SiC", "family": "amorphous insulators on GaN and silicon carbide", "design": {"channel": "4H-SiC", "host": "Hf", "guest": "Si", "share": 0.5, "nitrogen": 0}, "what": "one periodic stack of amorphous HfSiO₄ and 4H-SiC(0001), with two interfaces", "formula": "Hf17C120H24O80Si137", "method": "Quenched from the melt with the learned potential PET-MAD, and partly relaxed in r²SCAN with the channel's inner planes held. The barriers use this stack's line-up, HSE06 edges for the channel, and dielectric-dependent PBE0 edges for the vibrating glass. The channel is two mirrored halves, whose backs are capped with hydrogen and face each other across a gap.", "check_against_measurements": {"summary": "Barriers for holes were compared with 18 photoemission values from three groups, mostly of simple oxides on GaN. A change of insulator within one group's values was 0.63 eV off, against 1.03 eV for predicting no change, but among the metal oxides alone it was hardly better than predicting no change. Barriers for electrons failed the same check (1.6 eV off, no better than no change), and oxynitrides, the interface's own dipole and the other properties are unchecked.", "properties": {"barrier for holes": {"bar": "missed, with an error in a change of 0.63 eV, where 0.5 was allowed and predicting no change gives 1.03", "least_change_taken_as_resolved": "0.65 eV"}}, "failed": {"barrier for electrons": "an error in a change of 1.63 eV, against a bar of 0.50 and 1.60 for predicting no change"}}, "known_limit": "Against 12 measured cases on GaN and SiC, ten of this method's conduction edges were within about 0.8 eV, as often high as low. MgO's was about 3 eV too low, and that of an oxide of Al and Ti 1.5 eV too high. So a change in the barrier for electrons between insulators was no better than predicting none.", "caveats": ["By our own rule, a cell is partly crystallised if its cations' strongest Bragg peak is over half a perfect crystal's. Glassy ones have 0.15 to 0.4 of it, and some lie between.", "The hybrid's gaps of these glasses can miss those of real films by about 2 eV either way. Silica's is 9.9 eV against a measured 8.9 (Afanas'ev and Stesmans, 2000), and MgO's barriers on GaN are 2.3 eV for holes and 0.1 for electrons, against a measured 1.2 and 2.8 (Supardan and colleagues, 2019)."], "against_photoemission": "This very pair wasn't compared. In the check's Al₂Hf₂O₇ on 4H-SiC, the insulator's conduction edge over the channel's valence edge is 0.24 eV below one group's measured value, and the barrier for holes is 1.01 eV above one group's measured value. In the check's HfO₂ on 4H-SiC, the insulator's conduction edge over the channel's valence edge is 0.23 eV above one group's measured value, and the barrier for holes is 0.57 eV above one group's measured value. In the check's SiO₂ on 4H-SiC, the insulator's conduction edge over the channel's valence edge is 0.13 eV above one group's measured value, and the barrier for holes is 0.88 eV above one group's measured value. This design may miss by another amount.", "quench_ps": 13.8, "partly_crystallised": false, "strongest_bragg_peak_of_the_cations": 0.301, "barriers_ev": {"electrons": 1.488, "holes": 2.936}, "r2scan_gap_at_one_k_point_ev": 2.691, "largest_force_left_ev_angstrom": 0.037, "structure_from_learned_potential": {"lattice_angstrom": [[9.228, 5.328, 0.0], [-9.228, 5.328, 0.0], [0.0, 0.0, 44.428]], "sites_fractional": [["Si", 0.9928, 0.4944, 0.6187], ["Si", 0.1626, 0.8314, 0.6174], ["Si", 0.0001, 0.998, 0.6173], ["Si", 0.173, 0.3404, 0.6189], ["Si", 0.334, 0.6744, 0.6175], ["Si", 0.3354, 0.1663, 0.6168], ["Si", 0.5037, 0.5043, 0.6173], ["Si", 0.6697, 0.8311, 0.616], ["Si", 0.5046, 0.9985, 0.6152], ["Si", 0.666, 0.3282, 0.6149], ["Si", 0.8342, 0.6644, 0.6146], ["Si", 0.8393, 0.1612, 0.6175], ["C", 0.1622, 0.6636, 0.6041], ["C", 0.334, 0.9976, 0.6032], ["C", 0.168, 0.1687, 0.6045], ["C", 0.3364, 0.5059, 0.6038], ["C", 0.5023, 0.8327, 0.602], ["C", 0.5004, 0.3341, 0.6028], ["C", 0.6688, 0.6657, 0.6017], ["C", 0.8354, 0.9974, 0.6022], ["C", 0.6716, 0.1641, 0.6026], ["C", 0.8315, 0.4965, 0.6018], ["C", 0.0, 0.8332, 0.6019], ["C", 0.0021, 0.3326, 0.6043], ["Si", 0.1655, 0.6657, 0.5608], ["Si", 0.333, 0.9993, 0.5603], ["Si", 0.1667, 0.1673, 0.5609], ["Si", 0.3337, 0.5012, 0.5608], ["Si", 0.5001, 0.8329, 0.5598], ["Si", 0.4999, 0.3338, 0.5602], ["Si", 0.6668, 0.6664, 0.5597], ["Si", 0.8338, 0.9996, 0.56], ["Si", 0.6679, 0.166, 0.5599], ["Si", 0.8332, 0.4994, 0.5597], ["Si", 1.0, 0.8335, 0.5599], ["Si", 0.0005, 0.3334, 0.5609], ["C", 0.1667, 0.5, 0.5461], ["C", 0.3333, 0.8333, 0.5461], ["C", 0.1667, 1.0, 0.5461], ["C", 0.3333, 0.3333, 0.5461], ["C", 0.5, 0.6667, 0.5461], ["C", 0.5, 0.1667, 0.5461], ["C", 0.6667, 0.5, 0.5461], ["C", 0.8333, 0.8333, 0.5461], ["C", 0.6667, 1.0, 0.5461], ["C", 0.8333, 0.3333, 0.5461], ["C", 0.0, 0.6667, 0.5461], ["C", 0.0, 0.1667, 0.5461], ["Si", 0.1667, 0.5, 0.5035], ["Si", 0.3333, 0.8333, 0.5035], ["Si", 0.1667, 1.0, 0.5035], ["Si", 0.3333, 0.3333, 0.5035], ["Si", 0.5, 0.6667, 0.5035], ["Si", 0.5, 0.1667, 0.5035], ["Si", 0.6667, 0.5, 0.5035], ["Si", 0.8333, 0.8333, 0.5035], ["Si", 0.6667, 1.0, 0.5035], ["Si", 0.8333, 0.3333, 0.5035], ["Si", 0.0, 0.6667, 0.5035], ["Si", 0.0, 0.1667, 0.5035], ["C", 0.1667, 0.6667, 0.4893], ["C", 0.3333, 0.0, 0.4893], ["C", 0.1667, 0.1667, 0.4893], ["C", 0.3333, 0.5, 0.4893], ["C", 0.5, 0.8333, 0.4893], ["C", 0.5, 0.3333, 0.4893], ["C", 0.6667, 0.6667, 0.4893], ["C", 0.8333, 0.0, 0.4893], ["C", 0.6667, 0.1667, 0.4893], ["C", 0.8333, 0.5, 0.4893], ["C", 0.0, 0.8333, 0.4893], ["C", 0.0, 0.3333, 0.4893], ["Si", 0.1667, 0.6667, 0.4468], ["Si", 0.3333, 0.0, 0.4468], ["Si", 0.1667, 0.1667, 0.4468], ["Si", 0.3333, 0.5, 0.4468], ["Si", 0.5, 0.8333, 0.4468], ["Si", 0.5, 0.3333, 0.4468], ["Si", 0.6667, 0.6667, 0.4468], ["Si", 0.8333, 0.0, 0.4468], ["Si", 0.6667, 0.1667, 0.4468], ["Si", 0.8333, 0.5, 0.4468], ["Si", 0.0, 0.8333, 0.4468], ["Si", 0.0, 0.3333, 0.4468], ["C", 1.0, 0.5, 0.4328], ["C", 0.1667, 0.8333, 0.4328], ["C", 0.0, 0.0, 0.4328], ["C", 0.1667, 0.3333, 0.4328], ["C", 0.3333, 0.6667, 0.4328], ["C", 0.3333, 0.1667, 0.4328], ["C", 0.5, 0.5, 0.4328], ["C", 0.6667, 0.8333, 0.4328], ["C", 0.5, 1.0, 0.4328], ["C", 0.6667, 0.3333, 0.4328], ["C", 0.8333, 0.6667, 0.4328], ["C", 0.8333, 0.1667, 0.4328], ["Si", 1.0, 0.5, 0.3901], ["Si", 0.1667, 0.8333, 0.3901], ["Si", 0.0, 0.0, 0.3901], ["Si", 0.1667, 0.3333, 0.3901], ["Si", 0.3333, 0.6667, 0.3901], ["Si", 0.3333, 0.1667, 0.3901], ["Si", 0.5, 0.5, 0.3901], ["Si", 0.6667, 0.8333, 0.3901], ["Si", 0.5, 1.0, 0.3901], ["Si", 0.6667, 0.3333, 0.3901], ["Si", 0.8333, 0.6667, 0.3901], ["Si", 0.8333, 0.1667, 0.3901], ["C", 0.1667, 0.6667, 0.3759], ["C", 0.3333, 0.0, 0.3759], ["C", 0.1667, 0.1667, 0.3759], ["C", 0.3333, 0.5, 0.3759], ["C", 0.5, 0.8333, 0.3759], ["C", 0.5, 0.3333, 0.3759], ["C", 0.6667, 0.6667, 0.3759], ["C", 0.8333, 0.0, 0.3759], ["C", 0.6667, 0.1667, 0.3759], ["C", 0.8333, 0.5, 0.3759], ["C", 0.0, 0.8333, 0.3759], ["C", 0.0, 0.3333, 0.3759], ["H", 0.1667, 0.6667, 0.3518], ["H", 0.3333, 0.0, 0.3518], ["H", 0.1667, 0.1667, 0.3518], ["H", 0.3333, 0.5, 0.3518], ["H", 0.5, 0.8333, 0.3518], ["H", 0.5, 0.3333, 0.3518], ["H", 0.6667, 0.6667, 0.3518], ["H", 0.8333, 0.0, 0.3518], ["H", 0.6667, 0.1667, 0.3518], ["H", 0.8333, 0.5, 0.3518], ["H", 0.0, 0.8333, 0.3518], ["H", 0.0, 0.3333, 0.3518], ["Si", 0.0019, 0.5084, 0.9987], ["Si", 0.1675, 0.8395, 0.0006], ["Si", 0.9996, 0.0055, 0.001], ["Si", 0.1674, 0.3361, 0.002], ["Si", 0.326, 0.6656, 0.0012], ["Si", 0.3314, 0.1714, 0.0007], ["Si", 0.4968, 0.5003, 0.9995], ["Si", 0.6584, 0.8369, 0.001], ["Si", 0.4965, 0.9998, 0.0017], ["Si", 0.6661, 0.3344, 0.9981], ["Si", 0.8323, 0.6789, 0.9937], ["Si", 0.8372, 0.1675, 0.0006], ["C", 0.1639, 0.6708, 0.0151], ["C", 0.3335, 0.0064, 0.0146], ["C", 0.1656, 0.169, 0.0157], ["C", 0.3337, 0.5027, 0.0151], ["C", 0.4928, 0.8322, 0.0157], ["C", 0.5008, 0.336, 0.0139], ["C", 0.6648, 0.6695, 0.0114], ["C", 0.8304, 0.9995, 0.0152], ["C", 0.6684, 0.1686, 0.0134], ["C", 0.8322, 0.5075, 0.0104], ["C", 0.997, 0.8359, 0.0127], ["C", 0.0005, 0.3392, 0.0136], ["Si", 0.166, 0.6672, 0.057], ["Si", 0.3333, 0.0013, 0.0569], ["Si", 0.1665, 0.1668, 0.0574], ["Si", 0.3338, 0.5006, 0.0571], ["Si", 0.4986, 0.8328, 0.0574], ["Si", 0.5004, 0.3338, 0.0564], ["Si", 0.667, 0.6668, 0.0556], ["Si", 0.8327, 0.9998, 0.0571], ["Si", 0.6672, 0.1673, 0.0564], ["Si", 0.8332, 0.5025, 0.055], ["Si", 0.9984, 0.8326, 0.0559], ["Si", 0.0, 0.3347, 0.0566], ["C", 0.1667, 0.5, 0.0707], ["C", 0.3333, 0.8333, 0.0707], ["C", 0.1667, 1.0, 0.0707], ["C", 0.3333, 0.3333, 0.0707], ["C", 0.5, 0.6667, 0.0707], ["C", 0.5, 0.1667, 0.0707], ["C", 0.6667, 0.5, 0.0707], ["C", 0.8333, 0.8333, 0.0707], ["C", 0.6667, 1.0, 0.0707], ["C", 0.8333, 0.3333, 0.0707], ["C", 0.0, 0.6667, 0.0707], ["C", 0.0, 0.1667, 0.0707], ["Si", 0.1667, 0.5, 0.1133], ["Si", 0.3333, 0.8333, 0.1133], ["Si", 0.1667, 1.0, 0.1133], ["Si", 0.3333, 0.3333, 0.1133], ["Si", 0.5, 0.6667, 0.1133], ["Si", 0.5, 0.1667, 0.1133], ["Si", 0.6667, 0.5, 0.1133], ["Si", 0.8333, 0.8333, 0.1133], ["Si", 0.6667, 1.0, 0.1133], ["Si", 0.8333, 0.3333, 0.1133], ["Si", 0.0, 0.6667, 0.1133], ["Si", 0.0, 0.1667, 0.1133], ["C", 0.1667, 0.6667, 0.1275], ["C", 0.3333, 0.0, 0.1275], ["C", 0.1667, 0.1667, 0.1275], ["C", 0.3333, 0.5, 0.1275], ["C", 0.5, 0.8333, 0.1275], ["C", 0.5, 0.3333, 0.1275], ["C", 0.6667, 0.6667, 0.1275], ["C", 0.8333, 0.0, 0.1275], ["C", 0.6667, 0.1667, 0.1275], ["C", 0.8333, 0.5, 0.1275], ["C", 0.0, 0.8333, 0.1275], ["C", 0.0, 0.3333, 0.1275], ["Si", 0.1667, 0.6667, 0.17], ["Si", 0.3333, 0.0, 0.17], ["Si", 0.1667, 0.1667, 0.17], ["Si", 0.3333, 0.5, 0.17], ["Si", 0.5, 0.8333, 0.17], ["Si", 0.5, 0.3333, 0.17], ["Si", 0.6667, 0.6667, 0.17], ["Si", 0.8333, 0.0, 0.17], ["Si", 0.6667, 0.1667, 0.17], ["Si", 0.8333, 0.5, 0.17], ["Si", 0.0, 0.8333, 0.17], ["Si", 0.0, 0.3333, 0.17], ["C", 1.0, 0.5, 0.1841], ["C", 0.1667, 0.8333, 0.1841], ["C", 0.0, 0.0, 0.1841], ["C", 0.1667, 0.3333, 0.1841], ["C", 0.3333, 0.6667, 0.1841], ["C", 0.3333, 0.1667, 0.1841], ["C", 0.5, 0.5, 0.1841], ["C", 0.6667, 0.8333, 0.1841], ["C", 0.5, 1.0, 0.1841], ["C", 0.6667, 0.3333, 0.1841], ["C", 0.8333, 0.6667, 0.1841], ["C", 0.8333, 0.1667, 0.1841], ["Si", 1.0, 0.5, 0.2267], ["Si", 0.1667, 0.8333, 0.2267], ["Si", 0.0, 0.0, 0.2267], ["Si", 0.1667, 0.3333, 0.2267], ["Si", 0.3333, 0.6667, 0.2267], ["Si", 0.3333, 0.1667, 0.2267], ["Si", 0.5, 0.5, 0.2267], ["Si", 0.6667, 0.8333, 0.2267], ["Si", 0.5, 1.0, 0.2267], ["Si", 0.6667, 0.3333, 0.2267], ["Si", 0.8333, 0.6667, 0.2267], ["Si", 0.8333, 0.1667, 0.2267], ["C", 0.1667, 0.6667, 0.2409], ["C", 0.3333, 0.0, 0.2409], ["C", 0.1667, 0.1667, 0.2409], ["C", 0.3333, 0.5, 0.2409], ["C", 0.5, 0.8333, 0.2409], ["C", 0.5, 0.3333, 0.2409], ["C", 0.6667, 0.6667, 0.2409], ["C", 0.8333, 0.0, 0.2409], ["C", 0.6667, 0.1667, 0.2409], ["C", 0.8333, 0.5, 0.2409], ["C", 0.0, 0.8333, 0.2409], ["C", 0.0, 0.3333, 0.2409], ["H", 0.1667, 0.6667, 0.265], ["H", 0.3333, 0.0, 0.265], ["H", 0.1667, 0.1667, 0.265], ["H", 0.3333, 0.5, 0.265], ["H", 0.5, 0.8333, 0.265], ["H", 0.5, 0.3333, 0.265], ["H", 0.6667, 0.6667, 0.265], ["H", 0.8333, 0.0, 0.265], ["H", 0.6667, 0.1667, 0.265], ["H", 0.8333, 0.5, 0.265], ["H", 0.0, 0.8333, 0.265], ["H", 0.0, 0.3333, 0.265], ["O", 0.8388, 0.5032, 0.8441], ["Si", 0.9223, 0.0187, 0.8135], ["Hf", 0.9973, 0.8365, 0.6809], ["O", 0.0112, 0.1818, 0.9159], ["Si", 0.1574, 0.4958, 0.7762], ["O", 0.4996, 0.6639, 0.8774], ["O", 0.3232, 0.19, 0.9635], ["O", 0.506, 0.8008, 0.6992], ["O", 0.8567, 0.9958, 0.7144], ["O", 0.3884, 0.8963, 0.8337], ["O", 0.6775, 0.0658, 0.9252], ["O", 0.8425, 0.202, 0.7577], ["O", 0.5788, 0.366, 0.8737], ["O", 0.2655, 0.9069, 0.8773], ["O", 0.192, 0.3673, 0.6555], ["O", 0.8641, 0.4013, 0.7196], ["Si", 0.2608, 0.9334, 0.8411], ["O", 0.1041, 0.4251, 0.8099], ["Si", 0.3253, 0.3342, 0.9496], ["O", 0.8937, 0.8832, 0.8361], ["O", 0.0019, 0.0228, 0.9645], ["O", 0.1596, 0.5603, 0.7077], ["O", 0.4209, 0.4342, 0.7788], ["Si", 0.9131, 0.073, 0.9417], ["Hf", 0.5099, 0.4966, 0.8627], ["O", 0.3504, 0.1668, 0.6534], ["O", 0.3033, 0.6487, 0.9647], ["Hf", 0.3764, 0.7822, 0.8778], ["Hf", 0.4823, 0.1622, 0.6824], ["O", 0.1443, 0.3676, 0.7531], ["O", 0.0222, 0.2383, 0.7039], ["Hf", 0.292, 0.2363, 0.8019], ["O", 0.107, 0.8077, 0.8294], ["O", 0.6258, 0.7457, 0.7574], ["Si", 0.2304, 0.0468, 0.7367], ["O", 0.5932, 0.1913, 0.7384], ["Hf", 0.696, 0.8263, 0.8613], ["O", 0.8135, 0.922, 0.923], ["Si", 0.5667, 0.9187, 0.9426], ["O", 0.8282, 0.7059, 0.9563], ["Hf", 0.9905, 0.1443, 0.7489], ["O", 0.7594, 0.7059, 0.8922], ["O", 0.0229, 0.5261, 0.9619], ["O", 0.4883, 0.9837, 0.9652], ["Si", 0.7596, 0.2326, 0.7317], ["O", 0.1786, 0.8531, 0.9649], ["Si", 0.4235, 0.8554, 0.6772], ["O", 0.815, 0.0616, 0.8299], ["Si", 0.7219, 0.3576, 0.8611], ["O", 0.9571, 0.4775, 0.6549], ["O", 0.7331, 0.1436, 0.7005], ["Si", 0.1904, 0.4464, 0.8414], ["O", 0.9941, 0.9834, 0.6543], ["O", 0.5949, 0.9381, 0.87], ["O", 0.4554, 0.8071, 0.9195], ["O", 0.3142, 0.9774, 0.7547], ["Hf", 0.8977, 0.6937, 0.8259], ["O", 0.6699, 0.8239, 0.6523], ["O", 0.2979, 0.3366, 0.9132], ["O", 0.6379, 0.8488, 0.965], ["Si", 0.1406, 0.3302, 0.9037], ["Hf", 0.2235, 0.9228, 0.9226], ["O", 0.6614, 0.3227, 0.9618], ["Hf", 0.8012, 0.4856, 0.6799], ["O", 0.5151, 0.9983, 0.6528], ["O", 0.1431, 0.8307, 0.654], ["O", 0.3676, 0.9475, 0.6962], ["O", 0.4216, 0.4904, 0.7129], ["Hf", 0.2172, 0.4196, 0.6983], ["O", 0.6041, 0.374, 0.6997], ["Si", 0.1688, 0.5966, 0.9406], ["O", 0.3188, 0.6304, 0.7799], ["Hf", 0.5043, 0.6491, 0.7912], ["O", 0.7753, 0.3255, 0.8926], ["O", 0.899, 0.7159, 0.7832], ["O", 0.5149, 0.5242, 0.6538], ["O", 0.5871, 0.8087, 0.8212], ["O", 0.4721, 0.475, 0.9623], ["Hf", 0.6236, 0.2159, 0.9231], ["O", 0.7814, 0.7234, 0.702], ["O", 0.8607, 0.1592, 0.9645], ["O", 0.8883, 0.9683, 0.7775], ["Hf", 0.5057, 0.3867, 0.7406], ["O", 0.1864, 0.3349, 0.9654], ["Hf", 0.6089, 0.026, 0.8267], ["O", 0.6509, 0.6167, 0.8325], ["O", 0.0823, 0.1578, 0.8113], ["O", 0.2991, 0.0935, 0.8294], ["O", 0.9768, 0.6538, 0.7078], ["O", 0.6623, 0.3121, 0.6519], ["Si", 0.8543, 0.7901, 0.9222], ["O", 0.1847, 0.1367, 0.7604], ["O", 0.0247, 0.8747, 0.9139], ["O", 0.4609, 0.2284, 0.7783], ["Si", 0.0258, 0.5532, 0.7259], ["O", 0.0551, 0.5563, 0.7616], ["O", 0.0774, 0.9346, 0.7215], ["Si", 0.8638, 0.1126, 0.6892], ["O", 0.3474, 0.1789, 0.7155], ["O", 0.8394, 0.6579, 0.6523], ["Hf", 0.8107, 0.7591, 0.749], ["O", 0.4161, 0.1055, 0.9169], ["O", 0.1552, 0.4728, 0.918], ["Hf", 0.5873, 0.6784, 0.6856], ["O", 0.1924, 0.7187, 0.9161], ["O", 0.2466, 0.6036, 0.8545], ["O", 0.3406, 0.7117, 0.6543], ["O", 0.1146, 0.3266, 0.8678], ["O", 0.3329, 0.4159, 0.834], ["O", 0.857, 0.1409, 0.6539], ["Si", 0.4779, 0.0932, 0.766], ["O", 0.5534, 0.0227, 0.7837], ["O", 0.6948, 0.5408, 0.7487], ["O", 0.6577, 0.2219, 0.8382]]}, "structure_after_r2scan": {"lattice_angstrom": [[9.228, 5.328, 0.0], [-9.228, 5.328, 0.0], [0.0, 0.0, 44.428]], "sites_fractional": [["Si", 0.9926, 0.4967, 0.6188], ["Si", 0.1607, 0.8345, 0.6181], ["Si", 0.997, 0.0007, 0.6161], ["Si", 0.1715, 0.341, 0.6184], ["Si", 0.3319, 0.674, 0.6174], ["Si", 0.3354, 0.1672, 0.6172], ["Si", 0.503, 0.5057, 0.6179], ["Si", 0.6695, 0.8306, 0.6172], ["Si", 0.5049, 0.9981, 0.6154], ["Si", 0.6659, 0.3293, 0.6152], ["Si", 0.8337, 0.6637, 0.6144], ["Si", 0.841, 0.1659, 0.6158], ["C", 0.1614, 0.6664, 0.6044], ["C", 0.3342, 0.9985, 0.6037], ["C", 0.1673, 0.1688, 0.6045], ["C", 0.336, 0.5065, 0.6038], ["C", 0.5025, 0.8322, 0.6025], ["C", 0.4998, 0.3352, 0.6032], ["C", 0.6683, 0.6663, 0.6021], ["C", 0.8322, 0.9973, 0.6017], ["C", 0.6704, 0.1649, 0.6025], ["C", 0.8308, 0.4967, 0.6016], ["C", 0.9985, 0.8352, 0.6021], ["C", 0.0034, 0.3369, 0.6033], ["Si", 0.1651, 0.6662, 0.561], ["Si", 0.333, 0.9991, 0.5606], ["Si", 0.1666, 0.1673, 0.5608], ["Si", 0.3338, 0.5015, 0.5608], ["Si", 0.5006, 0.8328, 0.5601], ["Si", 0.4999, 0.3342, 0.5604], ["Si", 0.6666, 0.6665, 0.56], ["Si", 0.8327, 0.9989, 0.5598], ["Si", 0.6676, 0.1661, 0.5599], ["Si", 0.8329, 0.4991, 0.5597], ["Si", 0.9997, 0.8338, 0.5598], ["Si", 0.0011, 0.3348, 0.5606], ["C", 0.1667, 0.5, 0.5461], ["C", 0.3333, 0.8333, 0.5461], ["C", 0.1667, 1.0, 0.5461], ["C", 0.3333, 0.3333, 0.5461], ["C", 0.5, 0.6667, 0.5461], ["C", 0.5, 0.1667, 0.5461], ["C", 0.6667, 0.5, 0.5461], ["C", 0.8333, 0.8333, 0.5461], ["C", 0.6667, 1.0, 0.5461], ["C", 0.8333, 0.3333, 0.5461], ["C", 0.0, 0.6667, 0.5461], ["C", 0.0, 0.1667, 0.5461], ["Si", 0.1667, 0.5, 0.5035], ["Si", 0.3333, 0.8333, 0.5035], ["Si", 0.1667, 1.0, 0.5035], ["Si", 0.3333, 0.3333, 0.5035], ["Si", 0.5, 0.6667, 0.5035], ["Si", 0.5, 0.1667, 0.5035], ["Si", 0.6667, 0.5, 0.5035], ["Si", 0.8333, 0.8333, 0.5035], ["Si", 0.6667, 1.0, 0.5035], ["Si", 0.8333, 0.3333, 0.5035], ["Si", 0.0, 0.6667, 0.5035], ["Si", 0.0, 0.1667, 0.5035], ["C", 0.1667, 0.6667, 0.4893], ["C", 0.3333, 0.0, 0.4893], ["C", 0.1667, 0.1667, 0.4893], ["C", 0.3333, 0.5, 0.4893], ["C", 0.5, 0.8333, 0.4893], ["C", 0.5, 0.3333, 0.4893], ["C", 0.6667, 0.6667, 0.4893], ["C", 0.8333, 0.0, 0.4893], ["C", 0.6667, 0.1667, 0.4893], ["C", 0.8333, 0.5, 0.4893], ["C", 0.0, 0.8333, 0.4893], ["C", 0.0, 0.3333, 0.4893], ["Si", 0.1667, 0.6667, 0.4468], ["Si", 0.3333, 0.0, 0.4468], ["Si", 0.1667, 0.1667, 0.4468], ["Si", 0.3333, 0.5, 0.4468], ["Si", 0.5, 0.8333, 0.4468], ["Si", 0.5, 0.3333, 0.4468], ["Si", 0.6667, 0.6667, 0.4468], ["Si", 0.8333, 0.0, 0.4468], ["Si", 0.6667, 0.1667, 0.4468], ["Si", 0.8333, 0.5, 0.4468], ["Si", 0.0, 0.8333, 0.4468], ["Si", 0.0, 0.3333, 0.4468], ["C", 1.0, 0.5, 0.4328], ["C", 0.1667, 0.8333, 0.4328], ["C", 0.0, 0.0, 0.4328], ["C", 0.1667, 0.3333, 0.4328], ["C", 0.3333, 0.6667, 0.4328], ["C", 0.3333, 0.1667, 0.4328], ["C", 0.5, 0.5, 0.4328], ["C", 0.6667, 0.8333, 0.4328], ["C", 0.5, 1.0, 0.4328], ["C", 0.6667, 0.3333, 0.4328], ["C", 0.8333, 0.6667, 0.4328], ["C", 0.8333, 0.1667, 0.4328], ["Si", 1.0, 0.5, 0.3901], ["Si", 0.1667, 0.8333, 0.3901], ["Si", 0.0, 0.0, 0.3901], ["Si", 0.1667, 0.3333, 0.3901], ["Si", 0.3333, 0.6667, 0.3901], ["Si", 0.3333, 0.1667, 0.3901], ["Si", 0.5, 0.5, 0.3901], ["Si", 0.6667, 0.8333, 0.3901], ["Si", 0.5, 1.0, 0.3901], ["Si", 0.6667, 0.3333, 0.3901], ["Si", 0.8333, 0.6667, 0.3901], ["Si", 0.8333, 0.1667, 0.3901], ["C", 0.1667, 0.6667, 0.3759], ["C", 0.3333, 0.0, 0.3759], ["C", 0.1667, 0.1667, 0.3759], ["C", 0.3333, 0.5, 0.3759], ["C", 0.5, 0.8333, 0.3759], ["C", 0.5, 0.3333, 0.3759], ["C", 0.6667, 0.6667, 0.3759], ["C", 0.8333, 0.0, 0.3759], ["C", 0.6667, 0.1667, 0.3759], ["C", 0.8333, 0.5, 0.3759], ["C", 0.0, 0.8333, 0.3759], ["C", 0.0, 0.3333, 0.3759], ["H", 0.1667, 0.6667, 0.3518], ["H", 0.3333, 0.0, 0.3518], ["H", 0.1667, 0.1667, 0.3518], ["H", 0.3333, 0.5, 0.3518], ["H", 0.5, 0.8333, 0.3518], ["H", 0.5, 0.3333, 0.3518], ["H", 0.6667, 0.6667, 0.3518], ["H", 0.8333, 0.0, 0.3518], ["H", 0.6667, 0.1667, 0.3518], ["H", 0.8333, 0.5, 0.3518], ["H", 0.0, 0.8333, 0.3518], ["H", 0.0, 0.3333, 0.3518], ["Si", 0.0022, 0.502, 0.9986], ["Si", 0.1683, 0.8357, 0.0005], ["Si", 0.0005, 0.0021, 0.0017], ["Si", 0.1684, 0.3322, 0.0019], ["Si", 0.326, 0.6611, 0.001], ["Si", 0.3323, 0.1674, 0.0011], ["Si", 0.4979, 0.4969, 0.9994], ["Si", 0.6591, 0.8326, 0.0008], ["Si", 0.4962, 0.9946, 0.001], ["Si", 0.6662, 0.3299, 0.9978], ["Si", 0.8361, 0.6753, 0.9948], ["Si", 0.8362, 0.1627, 0.0002], ["C", 0.1638, 0.6666, 0.0148], ["C", 0.3345, 0.0025, 0.0144], ["C", 0.1665, 0.1661, 0.0158], ["C", 0.3343, 0.4994, 0.015], ["C", 0.4934, 0.8284, 0.0153], ["C", 0.5021, 0.3332, 0.0139], ["C", 0.6663, 0.6663, 0.0114], ["C", 0.8303, 0.9959, 0.0151], ["C", 0.6677, 0.1642, 0.0129], ["C", 0.8332, 0.503, 0.0103], ["C", 0.9991, 0.8335, 0.0133], ["C", 0.0003, 0.3339, 0.0134], ["Si", 0.1659, 0.6665, 0.0567], ["Si", 0.3337, 0.0007, 0.0568], ["Si", 0.1667, 0.1664, 0.0574], ["Si", 0.3339, 0.5001, 0.057], ["Si", 0.4984, 0.8321, 0.0571], ["Si", 0.5007, 0.3333, 0.0564], ["Si", 0.667, 0.6662, 0.0556], ["Si", 0.8324, 0.9991, 0.057], ["Si", 0.6669, 0.1663, 0.0561], ["Si", 0.8334, 0.5014, 0.055], ["Si", 0.999, 0.8324, 0.0561], ["Si", 0.0001, 0.3337, 0.0564], ["C", 0.1667, 0.5, 0.0707], ["C", 0.3333, 0.8333, 0.0707], ["C", 0.1667, 1.0, 0.0707], ["C", 0.3333, 0.3333, 0.0707], ["C", 0.5, 0.6667, 0.0707], ["C", 0.5, 0.1667, 0.0707], ["C", 0.6667, 0.5, 0.0707], ["C", 0.8333, 0.8333, 0.0707], ["C", 0.6667, 1.0, 0.0707], ["C", 0.8333, 0.3333, 0.0707], ["C", 0.0, 0.6667, 0.0707], ["C", 0.0, 0.1667, 0.0707], ["Si", 0.1667, 0.5, 0.1133], ["Si", 0.3333, 0.8333, 0.1133], ["Si", 0.1667, 1.0, 0.1133], ["Si", 0.3333, 0.3333, 0.1133], ["Si", 0.5, 0.6667, 0.1133], ["Si", 0.5, 0.1667, 0.1133], ["Si", 0.6667, 0.5, 0.1133], ["Si", 0.8333, 0.8333, 0.1133], ["Si", 0.6667, 1.0, 0.1133], ["Si", 0.8333, 0.3333, 0.1133], ["Si", 0.0, 0.6667, 0.1133], ["Si", 0.0, 0.1667, 0.1133], ["C", 0.1667, 0.6667, 0.1275], ["C", 0.3333, 0.0, 0.1275], ["C", 0.1667, 0.1667, 0.1275], ["C", 0.3333, 0.5, 0.1275], ["C", 0.5, 0.8333, 0.1275], ["C", 0.5, 0.3333, 0.1275], ["C", 0.6667, 0.6667, 0.1275], ["C", 0.8333, 0.0, 0.1275], ["C", 0.6667, 0.1667, 0.1275], ["C", 0.8333, 0.5, 0.1275], ["C", 0.0, 0.8333, 0.1275], ["C", 0.0, 0.3333, 0.1275], ["Si", 0.1667, 0.6667, 0.17], ["Si", 0.3333, 0.0, 0.17], ["Si", 0.1667, 0.1667, 0.17], ["Si", 0.3333, 0.5, 0.17], ["Si", 0.5, 0.8333, 0.17], ["Si", 0.5, 0.3333, 0.17], ["Si", 0.6667, 0.6667, 0.17], ["Si", 0.8333, 0.0, 0.17], ["Si", 0.6667, 0.1667, 0.17], ["Si", 0.8333, 0.5, 0.17], ["Si", 0.0, 0.8333, 0.17], ["Si", 0.0, 0.3333, 0.17], ["C", 1.0, 0.5, 0.1841], ["C", 0.1667, 0.8333, 0.1841], ["C", 0.0, 0.0, 0.1841], ["C", 0.1667, 0.3333, 0.1841], ["C", 0.3333, 0.6667, 0.1841], ["C", 0.3333, 0.1667, 0.1841], ["C", 0.5, 0.5, 0.1841], ["C", 0.6667, 0.8333, 0.1841], ["C", 0.5, 1.0, 0.1841], ["C", 0.6667, 0.3333, 0.1841], ["C", 0.8333, 0.6667, 0.1841], ["C", 0.8333, 0.1667, 0.1841], ["Si", 1.0, 0.5, 0.2267], ["Si", 0.1667, 0.8333, 0.2267], ["Si", 0.0, 0.0, 0.2267], ["Si", 0.1667, 0.3333, 0.2267], ["Si", 0.3333, 0.6667, 0.2267], ["Si", 0.3333, 0.1667, 0.2267], ["Si", 0.5, 0.5, 0.2267], ["Si", 0.6667, 0.8333, 0.2267], ["Si", 0.5, 1.0, 0.2267], ["Si", 0.6667, 0.3333, 0.2267], ["Si", 0.8333, 0.6667, 0.2267], ["Si", 0.8333, 0.1667, 0.2267], ["C", 0.1667, 0.6667, 0.2409], ["C", 0.3333, 0.0, 0.2409], ["C", 0.1667, 0.1667, 0.2409], ["C", 0.3333, 0.5, 0.2409], ["C", 0.5, 0.8333, 0.2409], ["C", 0.5, 0.3333, 0.2409], ["C", 0.6667, 0.6667, 0.2409], ["C", 0.8333, 0.0, 0.2409], ["C", 0.6667, 0.1667, 0.2409], ["C", 0.8333, 0.5, 0.2409], ["C", 0.0, 0.8333, 0.2409], ["C", 0.0, 0.3333, 0.2409], ["H", 0.1667, 0.6667, 0.265], ["H", 0.3333, 0.0, 0.265], ["H", 0.1667, 0.1667, 0.265], ["H", 0.3333, 0.5, 0.265], ["H", 0.5, 0.8333, 0.265], ["H", 0.5, 0.3333, 0.265], ["H", 0.6667, 0.6667, 0.265], ["H", 0.8333, 0.0, 0.265], ["H", 0.6667, 0.1667, 0.265], ["H", 0.8333, 0.5, 0.265], ["H", 0.0, 0.8333, 0.265], ["H", 0.0, 0.3333, 0.265], ["O", 0.8633, 0.4633, 0.8457], ["Si", 0.929, 0.9707, 0.8098], ["Hf", 0.9769, 0.8333, 0.681], ["O", 0.014, 0.1739, 0.9167], ["Si", 0.1594, 0.441, 0.7728], ["O", 0.5028, 0.6093, 0.8801], ["O", 0.3258, 0.1844, 0.9639], ["O", 0.4973, 0.7853, 0.6997], ["O", 0.8703, 0.9369, 0.7045], ["O", 0.4013, 0.8572, 0.8324], ["O", 0.6689, 0.0469, 0.9228], ["O", 0.8546, 0.1443, 0.7516], ["O", 0.6108, 0.3329, 0.8806], ["O", 0.2993, 0.8883, 0.8776], ["O", 0.1926, 0.3646, 0.6548], ["O", 0.8584, 0.3487, 0.7154], ["Si", 0.2832, 0.9058, 0.8416], ["O", 0.1367, 0.3744, 0.8069], ["Si", 0.3283, 0.3272, 0.95], ["O", 0.8855, 0.8379, 0.8341], ["O", 0.0039, 0.0201, 0.9652], ["O", 0.1454, 0.521, 0.7085], ["O", 0.4288, 0.4147, 0.7804], ["Si", 0.9128, 0.0646, 0.9422], ["Hf", 0.5087, 0.4371, 0.8678], ["O", 0.3497, 0.1665, 0.6538], ["O", 0.3024, 0.6404, 0.9645], ["Hf", 0.3901, 0.7483, 0.8763], ["Hf", 0.4825, 0.1522, 0.6812], ["O", 0.151, 0.3195, 0.7482], ["O", 0.0375, 0.1864, 0.6993], ["Hf", 0.3017, 0.1975, 0.8025], ["O", 0.1201, 0.787, 0.8329], ["O", 0.6398, 0.6924, 0.7496], ["Si", 0.2441, 0.0176, 0.7364], ["O", 0.6009, 0.1359, 0.7333], ["Hf", 0.6973, 0.761, 0.8615], ["O", 0.822, 0.9118, 0.9238], ["Si", 0.5632, 0.9045, 0.9418], ["O", 0.8429, 0.7035, 0.9574], ["Hf", 0.9988, 0.0843, 0.7426], ["O", 0.7888, 0.6956, 0.8947], ["O", 0.022, 0.5088, 0.9617], ["O", 0.4851, 0.9707, 0.9643], ["Si", 0.7667, 0.174, 0.7261], ["O", 0.1809, 0.8477, 0.9648], ["Si", 0.4217, 0.8465, 0.6773], ["O", 0.8275, 0.0351, 0.8186], ["Si", 0.7526, 0.323, 0.8648], ["O", 0.9582, 0.4856, 0.6549], ["O", 0.7492, 0.0805, 0.6968], ["Si", 0.2108, 0.4082, 0.8402], ["O", 0.9771, 0.9915, 0.6544], ["O", 0.6083, 0.8861, 0.8673], ["O", 0.4544, 0.7872, 0.9186], ["O", 0.3278, 0.9477, 0.7538], ["Hf", 0.9112, 0.6548, 0.8301], ["O", 0.6783, 0.824, 0.6541], ["O", 0.303, 0.3228, 0.913], ["O", 0.6376, 0.8402, 0.9646], ["Si", 0.1442, 0.317, 0.9036], ["Hf", 0.2381, 0.9105, 0.9227], ["O", 0.6614, 0.3147, 0.9613], ["Hf", 0.8001, 0.4818, 0.6819], ["O", 0.518, 0.9942, 0.6533], ["O", 0.1322, 0.8423, 0.6543], ["O", 0.3597, 0.9356, 0.695], ["O", 0.4238, 0.4736, 0.7125], ["Hf", 0.2143, 0.3893, 0.6986], ["O", 0.6036, 0.3536, 0.7012], ["Si", 0.1672, 0.5811, 0.9405], ["O", 0.3092, 0.5935, 0.7713], ["Hf", 0.5016, 0.6302, 0.783], ["O", 0.8135, 0.3021, 0.896], ["O", 0.9084, 0.6616, 0.7874], ["O", 0.5165, 0.5281, 0.6546], ["O", 0.5944, 0.7541, 0.8176], ["O", 0.4739, 0.4705, 0.9621], ["Hf", 0.6313, 0.2106, 0.9226], ["O", 0.7755, 0.6637, 0.7013], ["O", 0.8538, 0.1494, 0.9638], ["O", 0.9061, 0.9161, 0.7737], ["Hf", 0.5029, 0.3642, 0.7408], ["O", 0.1895, 0.33, 0.9651], ["Hf", 0.6275, 0.9925, 0.8264], ["O", 0.6685, 0.5642, 0.8417], ["O", 0.096, 0.0951, 0.8134], ["O", 0.3332, 0.0671, 0.8285], ["O", 0.9603, 0.6145, 0.7182], ["O", 0.663, 0.3126, 0.6521], ["Si", 0.8765, 0.7909, 0.9243], ["O", 0.1954, 0.1028, 0.7609], ["O", 0.0459, 0.8817, 0.9145], ["O", 0.474, 0.203, 0.7744], ["Si", 0.0079, 0.4972, 0.728], ["O", 0.0303, 0.4745, 0.763], ["O", 0.087, 0.9137, 0.7212], ["Si", 0.8848, 0.0678, 0.6797], ["O", 0.3541, 0.1601, 0.7163], ["O", 0.8419, 0.6567, 0.6516], ["Hf", 0.8283, 0.6852, 0.75], ["O", 0.422, 0.1003, 0.9166], ["O", 0.168, 0.466, 0.9166], ["Hf", 0.5898, 0.6697, 0.6887], ["O", 0.1824, 0.6997, 0.9164], ["O", 0.272, 0.5716, 0.8498], ["O", 0.335, 0.71, 0.6539], ["O", 0.1181, 0.3033, 0.8676], ["O", 0.3415, 0.3591, 0.8373], ["O", 0.8739, 0.1587, 0.6511], ["Si", 0.4944, 0.0668, 0.7634], ["O", 0.5676, 0.0039, 0.7843], ["O", 0.7018, 0.4783, 0.7525], ["O", 0.6751, 0.1805, 0.8434]]}, "definitions": "The barrier for holes is the channel's valence edge less the insulator's, and that for electrons is the insulator's conduction edge less the channel's. By our own rule, the glass's valence edge passes over one filled level for every 20 anions, which in oxides usually puts it 0.2 to 0.7 eV under the highest, and with nitrogen can put it further. Its conduction edge passes over up to as many empty levels that are spread over fewer than ten atoms.", "run_times": ["r²SCAN and HSE06 on the channel's crystal (8 atoms): 8 s on 16 vCPUs (Intel Xeon).", "melt, quench and vibrations of the glass with PET-MAD, 6 runs (108 atoms): 848 to 2,033 s each on 4 vCPUs (AMD EPYC, Intel Xeon).", "r²SCAN relaxation of the glass in the DFT code, 6 runs (108 atoms): 125 to 521 s each on 16 vCPUs (AMD EPYC, Intel Xeon).", "levels of the glass in the DFT code, once with HSE06 and twice with dielectric-dependent PBE0, 6 runs (108 atoms): 339 to 556 s each on 16 vCPUs (AMD EPYC).", "melt and quench of the insulator on the channel with PET-MAD, 10 runs (282 atoms): 661 to 1,639 s each on 16 vCPUs (AMD EPYC, Intel Xeon).", "r²SCAN relaxation of the stack in the DFT code, 10 runs (378 atoms): 172 to 456 s each on 16 vCPUs (AMD EPYC, Intel Xeon)."]}